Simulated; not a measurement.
{"formula": "SrCuF6", "space_group": "R-3m", "property": "magnetic ground state among collinear orders", "method": {"name": "r²SCAN", "program": "dft", "known_error": "On oxides and halides that come out as metals without a U in our tests, it told rightly whether a magnet has a net moment or is an antiferromagnet in 25 of 44, and gave moments to 32 of 38 that have no magnetic order. Its competing phases and elements may have used any of our builds. Put on one zero, their energies agreed within 0.13 meV per atom in nine of ten, but about one magnetic run in fifty ended in another state."}, "notes": ["The moments are spins alone, and a site's is that within a sphere whose radius is about 0.4 of its atom's shortest bond.", "The polarisation is averaged over about 0.1 eV.", "Without a U, r²SCAN can turn an insulating oxide or halide with moments into a metal.", "r²SCAN can give a metal moments that are too large, or that the real one lacks, and can choose the wrong order."], "caution": "Some of these results are doubtful; see the notes after them.", "values": {"magnetic_order": "ferromagnetic", "kind_of_order_is_decided_in_this_method": false, "net_moment_μB_per_formula_unit": 1.0, "magnetisation_T": 0.12, "site_moments_μB": {"Cu": 0.66, "F": 0.05}, "spin_polarisation_at_fermi_level_percent": 100, "whole_band_gap_of_the_insulating_spin_eV": 1.34, "list_of_orders_from_another_structure_or_filling": [{"order": "parallel spins", "energy_meV_per_magnetic_atom": 0}, {"order": "spins opposed in all of the Cu–Cu pairs at 4.69 Å", "energy_meV_per_magnetic_atom": 1.6}, {"order": "spins opposed in 2/3 of the Cu–Cu pairs at 4.69 Å", "energy_meV_per_magnetic_atom": 68}, {"order": "spins opposed in 1/3 of the Cu–Cu pairs at 4.69 Å", "energy_meV_per_magnetic_atom": 69}]}, "structure": {"cell": {"a": 7.162, "c": 6.618}, "sites": [["Sr", "3a", 0, 0, 0], ["Cu", "3b", 0, 0, 0.5], ["F", "18h", 0.1162, 0.8838, 0.6682]], "relaxed_in": "r²SCAN", "starting_structure": "a calculated one from the Alexandria database"}, "ground_state": {"method": "r²SCAN", "program": "dft", "energy_above_hull_meV_per_atom": 0}, "notes_on_the_results": {"notes": ["By their coarse meshes of k-points, the list's energies can be several meV off.", "The runs in the list of orders had another structure, spin state or filling of the orbitals than the ground state, so their energies don't measure the coupling of its spins.", "The crystal's relaxation moved far from the starting structure.", "The crystal's relaxation began in space group R-3 with 8 atoms in the primitive cell, and ended within 0.03 Å of the higher symmetry of space group R-3m.", "The magnetic order is undecided, since the lowest states are too close to rank with confidence. One of them has opposed spins and no net moment, and the values are for another.", "This is the lowest state found from 16 collinear starts. The list's distances and energies, per Cu, are from rougher runs with fewer k-points, on one structure close to the final one. With the two compared states relaxed and with the full k-points, the best other state lies 0.4 meV per Cu higher.", "The starting structure's symmetry leaves electrons in a partly filled degenerate level, so strains that split it were tried too, and led to this state.", "Parallel spins gain 392 meV per Cu on leaving the crystal's symmetry, under which the electrons share a degenerate level's orbitals equally. That comes from filling some of those orbitals rather than others, together with the distortion, and mostly from the filling if the atoms hardly move.", "It is a half-metal, with its gap in the minority spin."]}}